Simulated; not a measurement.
{"formula": "BiAl2SbO8", "space_group": "Cmmm", "property": "lattice thermal conductivity", "of": {"temperature_K": 600}, "method": {"name": "the phonons' Boltzmann equation with three-phonon, four-phonon and isotope scattering, and wave-like tunnelling between branches, on forces from r²SCAN", "program": "The DFT code, phono3py 4.13 and FourPhonon 1.3, with our own scripts for the force constants", "known_error": "In our test of r²SCAN near 300 K on 44 crystals that are bonded in three dimensions, it lay typically 13% above single crystals' measured values and 50% above polycrystals', and one in ten was off by a factor of 2."}, "notes": ["Bi and Sb are ordered here on sites with like surroundings, over which a real sample may mix them at random. The conductivity is the ordered model's. Scattering by disorder is left out, so the disordered alloy's may be several times lower, above all where it mixes unlike masses.", "The conductivity is a mean over directions, for the perfect lattice as it is at 0 K, whether or not that survives to this temperature.", "The force constants were fitted to the forces in 118 randomly displaced supercells, with Born charges found by perturbation theory with r²SCAN.", "The strongest bonds set the cubic forces' share, which says little of a loosely held atom.", "The carriers' medians are weighted by the heat that each mode carries, and that of the free path needn't be the product of the other two. These medians follow whichever modes still carry the heat, so more scattering can raise them.", "Branches are counted from the lowest at each wavevector.", "The phonons' mesh has 686 wavevectors, and a listed mode's share of the heat is that of all its equivalent wavevectors together. The modes nearest Γ also stand for the longer waves that the mesh misses, so their shares, and those of the lowest frequencies, depend on the mesh.", "Tunnelling between branches is in the conductivity, and is left out of the shares of the heat and of the medians.", "Wavevectors q are in the reciprocal axes of the conventional cell.", "The vibrations are calculated without spin–orbit coupling, which can shift them with such heavy atoms.", "The remaining notes are on the crystal's structure and ground state.", "The gap in r²SCAN is typically 20 to 30% too narrow, by our tests."], "structure": {"cell": {"a": 6.374, "b": 6.487, "c": 6.188}, "sites": [["Bi", "2a", 0, 0, 0], ["Al", "4l", 0, 0.5, 0.2579], ["Sb", "2d", 0, 0, 0.5], ["O", "4g", 0.321, 0, 0], ["O", "4h", 0.309, 0, 0.5], ["O", "8n", 0, 0.2065, 0.2625]], "relaxed_in": "r²SCAN", "starting_structure": "a calculated one from the Alexandria database"}, "values": {"conductivity_W_per_m_K": 11, "conductivity_by_axis_W_per_m_K": {"a": 12, "b": 8.5, "c": 12}, "isotopically_pure_conductivity_W_per_m_K": 11, "conductivity_in_100_nm_grains_W_per_m_K": 7.3, "conductivity_by_axis_within_one_100_nm_grain_W_per_m_K": {"a": 7.8, "b": 5.7, "c": 8.6}, "frequency_below_which_heat_is_carried_in_100_nm_grains_cm-1": {"50%": 125, "90%": 335}, "percent_of_heat_by_the_lowest_three_branches_in_100_nm_grains": 55, "lattice_thermal_diffusivity_mm2_per_s": 3.0, "isochoric_heat_capacity_MJ_per_m3_K": 3.52, "heat_carriers": {"median_free_path_nm": 27, "median_speed_km_per_s": 3.6, "median_lifetime_ps": 6.6, "percent_of_heat_capacity_that_carries_half_the_heat": 0.98}, "frequency_below_which_heat_is_carried_cm-1": {"50%": 89, "90%": 285}, "percent_of_heat_by_frequency_cm-1": {"0 to 50": 18, "50 to 100": 36, "100 to 150": 20, "150 to 200": 8, "200 to 250": 4, "250 to 300": 5, "300 to 350": 3, "350 to 400": 2, "over 400": 4}, "percent_of_heat_by_branch": {"1": 20, "2": 27, "3": 21, "4": 7, "5": 6, "6": 3, "7 to 36": 17}, "modes_that_carry_the_most_heat": [{"branch": 3, "at": "q = (1/7, 1/7, 0)", "equivalent_wavevectors": 4, "frequency_cm-1": 71, "speed_km_per_s": 7.5, "lifetime_ps": 22, "percent_of_heat": 3.6}, {"branch": 2, "at": "q = (0, 0, 1/7)", "equivalent_wavevectors": 2, "frequency_cm-1": 35, "speed_km_per_s": 4.4, "lifetime_ps": 76, "percent_of_heat": 2.6}, {"branch": 3, "at": "q = (0, 0, 1/7)", "equivalent_wavevectors": 2, "frequency_cm-1": 62, "speed_km_per_s": 8.0, "lifetime_ps": 23, "percent_of_heat": 2.6}, {"branch": 2, "at": "q = (0, 1/7, 0)", "equivalent_wavevectors": 2, "frequency_cm-1": 34, "speed_km_per_s": 4.5, "lifetime_ps": 76, "percent_of_heat": 2.6}, {"branch": 1, "at": "q = (0, 1/7, 0)", "equivalent_wavevectors": 2, "frequency_cm-1": 22, "speed_km_per_s": 3.0, "lifetime_ps": 170, "percent_of_heat": 2.5}, {"branch": 3, "at": "q = (1/7, 0, 0)", "equivalent_wavevectors": 2, "frequency_cm-1": 66, "speed_km_per_s": 8.4, "lifetime_ps": 20, "percent_of_heat": 2.4}, {"branch": 2, "at": "q = (1/7, 0, 1/7)", "equivalent_wavevectors": 4, "frequency_cm-1": 58, "speed_km_per_s": 5.2, "lifetime_ps": 27, "percent_of_heat": 2.2}, {"branch": 1, "at": "q = (1/7, 0, 0)", "equivalent_wavevectors": 2, "frequency_cm-1": 22, "speed_km_per_s": 3.0, "lifetime_ps": 150, "percent_of_heat": 2.2}], "heat_capacity_weighted_anharmonic_linewidth_percent_of_frequency": 2.6, "cubic_forces_at_classical_thermal_displacements_percent_of_harmonic": 17, "four_phonon_percent_of_heat_carrying_phonons_scattering": 6, "tunnelling_percent_of_conductivity": 5}, "ground_state": {"method": "r²SCAN", "program": "dft", "energy_above_hull_meV_per_atom": 69, "magnetic_order": "none"}, "notes_on_the_results": {"notes": ["The conductivity would be 7% higher without four-phonon scattering, and unchanged in the relaxation-time approximation.", "Our own correction for the longest sound waves, which phono3py's mesh samples poorly, gives 13% of the conductivity.", "The grains' walls are taken to scatter every phonon. The conductivity in grains includes 0.57 W/(m K) of tunnelling, which was calculated again with the walls' scattering added to the modes' widths. The values by axis within one grain include tunnelling.", "Tunnelling isn't calculated again for the mean values without four-phonon scattering and with one isotope of each element, but is held at 0.57 W/(m K).", "By the fitted force constants, the lowest optical mode at Γ is 105 cm⁻¹, moving the atoms mostly along b, with 49% of its kinetic energy on Bi and 42% on Sb; and the lowest mode of the waves that double the cell, at the zone-boundary point q = (1, 0, 0), is 72 cm⁻¹, moving the atoms mostly along b, with 79% of its kinetic energy on Bi and 11% on O. A mode can be low because its atoms are heavy, so these shares needn't show which atom is held most loosely.", "A separate calculation of its harmonic spectrum, by frozen waves, found no imaginary mode at its own wavevectors."]}, "run_times": {"this_property": ["Drawing of randomly displaced supercells: 2 s on 4 vCPUs (AMD EPYC).", "r²SCAN single point, 98 runs: from 6 s (60 atoms, 12 k-points) to 25 s (60 atoms, 3×3×3 k-mesh) on 16 vCPUs, summing to 18 min.", "r²SCAN single point, 24 runs (36 atoms): from 15 s to 24 s (both of those: 18 k-points) on 4 vCPUs, summing to 8.1 min.", "r²SCAN DFPT permittivity and Born charges with their ground state (12 atoms, 192 k-points, further k-points of its own for the field's response): 31 s on 16 vCPUs (AMD EPYC).", "phono3py and FourPhonon, phonon Boltzmann transport with three-phonon scattering and randomly sampled four-phonon processes, after a fit of force constants to given forces (12 atoms, 686 three-phonon q-points): 4.0 min on 16 vCPUs (AMD EPYC).", "Together these used 6.5 vCPU-hours."]}}